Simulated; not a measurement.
{"formula": "Al3O4F", "space_group": "Cc", "property": "relaxed structure and formation energy", "method": {"name": "r²SCAN", "program": "dft", "known_error": "On oxides and halides in our tests, it missed measured formation enthalpies by 0.07 eV per atom and volumes by 1% on average. Its competing phases and elements may have used any of our builds. Put on one zero, their energies agreed within 0.13 meV per atom in nine of ten, but about one magnetic run in fifty ended in another state."}, "notes": ["A learned potential took the relaxation's first steps, and DFT finished it. No distortion of lower symmetry was looked for, except any that an order of spins or orbitals brings, so the crystal may be unstable against one.", "The hull is built from a list of measured and predicted phases of these elements, in the same method. Most of those were relaxed by a learned potential and then loosely by DFT, which in a few left the potential's cell as it was.", "A label such as Al1 counts that element's sites, in the structure's order.", "The formation energy is relative to fcc Al, O₂ molecules and F₂ molecules.", "Our list of phases has no other structure of this formula, so none was compared.", "The gap in r²SCAN is typically 20 to 30% too narrow, by our tests."], "values": {"formation_energy_eV_per_atom": -3.328, "energy_above_hull_meV_per_atom": 74, "cohesive_energy_eV_per_atom": 6.21, "band_gap_eV": 6.36, "gap_is_direct": true, "least_direct_gap_eV": 6.36, "density_g_per_cm3": 3.81, "volume_Å3_per_atom": 8.94, "magnetic_order": "none", "dimensions_of_bonding": 3, "is_polar": true, "nearest_neighbours_Å": {"Al–O": 1.76, "Al–F": 1.87}, "neighbours": {"Al1": "5 O at 1.81 to 1.92 Å and 1 F at 2.11 Å [AlO₅F octahedron, uneven bonds, angles 83 to 100°]", "Al2 and Al3": "5 O at 1.76 to 2.08 Å and 1 F at 1.87 to 1.93 Å [AlO₅F octahedron, uneven bonds, angles 78 to 105°]", "O1, O3 and O4": "4 Al at 1.85 to 2.08 Å", "O2": "3 Al (1 at 1.76, 1 at 1.80 and 1 at 1.81 Å)", "F": "3 Al (1 at 1.87, 1 at 1.93 and 1 at 2.11 Å)"}, "shortest_distances_of_other_pairs_Å": {"Al–Al": 2.56}, "lowest_mixture_of_other_formulas": [{"formula": "Al2O3", "space_group": "R-3c", "share_of_atoms": 0.833, "formation_energy_eV_per_atom": -3.308, "structure_is_from": "the Materials Project"}, {"formula": "AlF3", "space_group": "R-3c", "share_of_atoms": 0.167, "formation_energy_eV_per_atom": -3.87, "structure_is_from": "the Materials Project"}], "energy_above_that_mixture_meV_per_atom": 74}, "structure": {"cell": {"a": 9.597, "b": 4.775, "c": 6.665, "beta": 110.49}, "sites": [["Al", "4a", 0, 0.006, 0], ["Al", "4a", 0.1029, 0.489, 0.2036], ["Al", "4a", 0.3559, 0.0183, 0.2694], ["O", "4a", 0.0619, 0.3396, 0.4364], ["O", "4a", 0.1775, 0.1646, 0.1465], ["O", "4a", 0.3996, 0.1667, 0.5461], ["O", "4a", 0.4828, 0.3096, 0.2388], ["F", "4a", 0.287, 0.3383, 0.8327]], "relaxed_in": "r²SCAN", "before_relaxation": {"source": "a calculated one from the Alexandria database", "space_group": "Cc", "cell": {"a": 9.721, "b": 4.827, "c": 6.726, "beta": 110.44}, "sites": [["Al", "4a", 0, 0.0061, 0], ["Al", "4a", 0.1015, 0.4883, 0.2028], ["Al", "4a", 0.3546, 0.0193, 0.2682], ["O", "4a", 0.0605, 0.3393, 0.4358], ["O", "4a", 0.1765, 0.1645, 0.1466], ["O", "4a", 0.3991, 0.1668, 0.5456], ["O", "4a", 0.4818, 0.3096, 0.2383], ["F", "4a", 0.2851, 0.3379, 0.831]]}}, "notes_on_the_results": {"notes": ["Through its 5 O and 1 F, Al1 shares edges with 4 Al, and corners with 8 Al (Al–O/F–Al 122 to 140°). Through their 5 O and 1 F, Al2 and Al3 each share a face with 1 Al, edges with 3 Al, and corners with 7 Al (Al–O/F–Al 124 to 140°).", "No moments survive from a start with parallel spins.", "The band gap is direct, at Γ."]}, "run_times": {"relaxation_and_ground_state": ["The learned potential PET-MAD, first guess at the structure, which DFT may not use (16 atoms): 11 s on 4 vCPUs (Intel Xeon).", "r²SCAN single point (16 atoms, 72 k-points, spin-polarised): 15 s on 4 vCPUs (AMD EPYC).", "r²SCAN single point (16 atoms, 288 k-points): 8 s on 16 vCPUs (AMD EPYC).", "r²SCAN relaxation (16 atoms, 72 k-points, 5 steps): 6 s on 16 vCPUs (AMD EPYC).", "r²SCAN single point with band energies (16 atoms, 72 k-points, bands at 148 k-points): 6 s on 16 vCPUs (AMD EPYC).", "r²SCAN single point with band energies (16 atoms, 72 k-points, bands at 5 k-points): 10 s on 4 vCPUs (AMD EPYC).", "Together these used 7.7 vCPU-minutes."]}}